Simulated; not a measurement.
{"material": "GaS on BiBrTe", "family": "stacked monolayers of unlike semiconductors", "design": {"first": "BiBrTe", "second": "GaS"}, "what": "The band offsets of one monolayer on another. The barrier for an electron is the second sheet's conduction edge less the first's, and for a hole the first's valence edge less the second's. Where a sheet's two faces are of different elements, the one named last faces the other sheet. A polar sheet's free structure may be given either way up. No sheet's stability was tested. Structures are Cartesian, in Å.", "method": "The programs are VASP 6.6.1 (our patched build r9) and our DFT code, both without spin polarisation. Each free sheet is relaxed in r²SCAN+rVV10 in VASP, within its structure type, after a rough relaxation in PBEsol. Its band edges against the vacuum are from HSE06 in VASP, plus a shift by spin–orbit coupling. Its r²SCAN edges, which are given for comparison, are also VASP's, without the coupling. For BiBrTe, the spin–orbit shift is the difference between HSE06's bands with and without the coupling, in our DFT code. That sheet's bands are then interpolated onto a finer k-mesh, with the help of r²SCAN's bands with the coupling, also from our DFT code. The rise in the vacuum level across BiBrTe is from HSE06 in VASP, plus what the coupling adds to it in our DFT code's HSE06. For GaS, the spin–orbit shift is from r²SCAN in VASP. A slightly strained common cell gives the spacing, the binding and the dipole that joining makes, which is added to the offsets. The stack is relaxed in r²SCAN+rVV10 in VASP, with no dipole correction. Its binding and dipole are from single points in r²SCAN+rVV10 in our DFT code, with a dipole correction and without spin–orbit coupling. The common cell stands for a twisted or incommensurate stack, on which the spacing and binding depend. The sheets' mixing of states and screening of each other are left out, as are excitons, and an alloy is one ordered cell. The check against measurements used only VASP, with spin–orbit shifts from r²SCAN, so the steps in our DFT code are untested against measurement.", "check_against_measurements": {"summary": "No barrier for electrons was scored against a measurement in this family. Five between dichalcogenides of Mo, W or Pt were missed by 0.07 eV on average (Baranowski 2017, Li 2021, Catanzaro 2023, Zhao 2024, Zhang 2025). The one that was found for another sheet, from MoS₂ into BN, is converted from two measurements for holes that disagree (Xing 2020, Huberich 2026), and the calculation is 1.3 eV under their mean. The barrier for holes failed its check, mostly through doubtful measurements that it missed by up to 2.8 eV, as from WSe₂ into SnS₂ (Zribi 2019). It was 0.4 to 0.5 eV too small into BN from three dichalcogenides (Ulstrup 2019, Sushko 2020, Magorrian 2022), and 0.4 too large from MoSe₂ into PbI₂ (Xiao 2020). From WS₂ into GaS it is 0.97 eV, against 0.58 for stoichiometric GaS and 0.92 for a sulphur-poor film (Lu 2021). The least change below is a guess from those misses. No binding energy was checked.", "properties": {"barrier for electrons": {"bar": "unchecked", "least_change_taken_as_resolved": "0.6 eV"}}, "failed": {"barrier for holes": "an error in a change of 1.12 eV, against a bar of 0.35 and 1.07 for predicting no change, mostly through three doubtful measurements among nine"}}, "first": {"name": "BiBrTe", "formula": "BiTeBr", "structure_type": "octahedra, like CdI₂", "edges_against_the_facing_vacuum_eV": {"r2SCAN": {"valence": -5.971, "conduction": -3.974}, "HSE06": {"valence": -6.179, "conduction": -3.907}, "HSE06_with_spin_orbit_shift": {"valence": -5.849, "conduction": -4.624}}, "edges_in_this_cell's_zone": ["0.24 Å⁻¹ from Γ", "Γ"], "gap_eV": 1.226, "least_direct_gap_eV": 1.325, "vacuum_rise_from_far_to_facing_side_eV": -1.069, "before_relaxing": {"symbols": ["Br", "Bi", "Te"], "cell": [[4.0326, 0.0, 0.0], [-2.0163, 3.492334, 0.0], [0.0, 0.0, 17.483081]], "positions": [[0.0, 2.328223, 7.0], [0.0, 0.0, 8.591157], [2.0163, 1.164111, 10.483081]]}, "relaxed": {"symbols": ["Br", "Bi", "Te"], "cell": [[4.280194, 0.0, 0.0], [-2.140097, 3.706757, 0.0], [0.0, 0.0, 17.579722]], "positions": [[-0.0, 2.471171, 7.0], [-0.0, 0.0, 8.828595], [2.140097, 1.235586, 10.579722]]}}, "second": {"name": "GaS", "formula": "GaS", "structure_type": "like GaSe, with pairs of bonded cations", "edges_against_the_facing_vacuum_eV": {"r2SCAN": {"valence": -6.477, "conduction": -3.628}, "HSE06": {"valence": -6.811, "conduction": -3.51}, "HSE06_with_spin_orbit_shift": {"valence": -6.807, "conduction": -3.509}}, "edges_in_this_cell's_zone": ["0.34 Å⁻¹ from Γ", "M"], "gap_eV": 3.297, "least_direct_gap_eV": 3.82, "vacuum_rise_from_far_to_facing_side_eV": 0.0, "before_relaxing": {"symbols": ["S", "Ga", "Ga", "S"], "cell": [[3.4958, 0.0, 0.0], [-1.7479, 3.027452, 0.0], [0.0, 0.0, 18.517846]], "positions": [[0.0, 2.018301, 7.0], [0.0, 0.0, 8.038923], [0.0, 0.0, 10.478923], [0.0, 2.018301, 11.517846]]}, "relaxed": {"symbols": ["S", "Ga", "Ga", "S"], "cell": [[3.574396, 0.0, 0.0], [-1.787198, 3.095518, 0.0], [0.0, 0.0, 18.595889]], "positions": [[-0.0, 2.063679, 7.0], [-0.0, 0.0, 8.078039], [-0.0, 0.0, 10.51785], [-0.0, 2.063679, 11.595889]]}}, "alignment": "type I, with both carriers lowest in BiBrTe", "barriers_from_first_into_second_eV": {"electron": 1.097, "hole": 0.975}, "stack": {"principal_strains": [[-0.0177, -0.0177], [0.0187, 0.0187]], "spacing_A": 3.645, "rigid_binding_meV_per_A2": 11.43, "rise_of_second_sheet_by_the_dipole_eV": -0.018, "before_relaxing": {"symbols": ["Br", "Bi", "Te", "Br", "Bi", "Te", "Br", "Bi", "Te", "S", "Ga", "Ga", "S", "S", "Ga", "Ga", "S", "S", "Ga", "Ga", "S", "S", "Ga", "Ga", "S"], "cell": [[7.282356, 0.0, 0.0], [3.641178, 6.306705, 0.0], [0.0, 0.0, 25.667611]], "positions": [[2.427452, 0.0, 7.0], [0.0, 0.0, 8.828595], [4.854904, 4.20447, 10.579722], [6.06863, 2.102235, 7.0], [3.641178, 2.102235, 8.828595], [4.854904, 0.0, 10.579722], [2.427452, 4.20447, 7.0], [7.282356, 4.20447, 8.828595], [1.213726, 2.102235, 10.579722], [3.951178, 2.272235, 18.667611], [2.130589, 3.323353, 17.589572], [2.130589, 3.323353, 15.149761], [3.951178, 2.272235, 14.071722], [7.592356, 2.272235, 18.667611], [5.771767, 3.323353, 17.589572], [5.771767, 3.323353, 15.149761], [7.592356, 2.272235, 14.071722], [5.771767, 5.425587, 18.667611], [0.31, 0.17, 17.589572], [0.31, 0.17, 15.149761], [5.771767, 5.425587, 14.071722], [9.412945, 5.425587, 18.667611], [3.951178, 0.17, 17.589572], [3.951178, 0.17, 15.149761], [9.412945, 5.425587, 14.071722]]}, "relaxed": {"symbols": ["Br", "Bi", "Te", "Br", "Bi", "Te", "Br", "Bi", "Te", "S", "Ga", "Ga", "S", "S", "Ga", "Ga", "S", "S", "Ga", "Ga", "S", "S", "Ga", "Ga", "S"], "cell": [[7.282356, 0.0, 0.0], [3.641178, 6.306705, 0.0], [0.0, 0.0, 25.841202]], "positions": [[2.425862, -0.000257, 7.000755], [0.000317, 0.003036, 8.867814], [4.851507, 4.203283, 10.66073], [6.073389, 2.106411, 7.0], [3.64127, 2.105652, 8.866526], [4.849431, 0.009147, 10.657828], [2.424475, 4.21143, 7.000017], [7.281839, 4.208515, 8.866927], [1.222708, 2.104696, 10.652816], [3.951305, 2.271209, 18.841202], [2.130377, 3.31751, 17.793707], [2.133586, 3.318953, 15.353118], [3.94966, 2.270073, 14.293195], [7.591739, 2.271879, 18.839664], [5.769247, 3.319865, 17.793585], [5.767981, 3.323736, 15.352915], [7.583898, 2.273594, 14.312117], [5.772646, 5.425357, 18.840831], [0.309867, 0.164746, 17.794167], [0.312328, 0.165807, 15.354125], [5.775726, 5.430351, 14.29989], [9.41316, 5.424433, 18.840286], [3.95137, 0.165512, 17.793049], [3.953341, 0.169256, 15.351777], [9.417132, 5.420621, 14.304427]]}}, "run_times": ["HSE06 bands of a free sheet in our DFT code, on 12×12 k-points (3 atoms): 24 s on 16 vCPUs (Intel Xeon).", "HSE06 bands of a free sheet with spin–orbit coupling in our DFT code, on 12×12 k-points (3 atoms): 322 s on 16 vCPUs (AMD EPYC).", "r²SCAN bands of a free sheet with spin–orbit coupling in our DFT code, on 24×24 k-points (3 atoms): 55 s on 16 vCPUs (Intel Xeon).", "single point in r²SCAN+rVV10, in our DFT code, 3 runs (9 to 25 atoms): 7 to 13 s each on 8 vCPUs (AMD EPYC)."]}